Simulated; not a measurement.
{"formula": "Mg3(PO4)2·8H2O", "space_group": "C2/m", "property": "spin–orbit splittings at the band edges", "method": {"name": "r²SCAN with spin–orbit coupling", "program": "dft", "known_error": "In our tests on 11 semiconductors with no atom heavier than tellurium, r²SCAN's split-off energies were typically 5% under the measured ones (in Carrier and Wei, arXiv:cond-mat/0403409), while its gaps are usually too narrow, and its spin splittings have had only one test against measurement (Sakano et al., arXiv:1205.3005)."}, "notes": ["The bands, and so the gap, were made self-consistent with spin–orbit coupling, with no atom moved.", "The crystal has an inversion, which with time reversal keeps every level twofold, so no band's spins are split.", "The remaining notes are on the crystal's structure and ground state.", "The gap in r²SCAN+rVV10 is typically 20 to 30% too narrow, by our tests."], "structure": {"cell": {"a": 9.964, "b": 13.008, "c": 4.628, "beta": 104.97}, "sites": [["Mg", "2a", 0, 0, 0], ["Mg", "4g", 0, 0.3874, 0], ["H", "8j", 0.0381, 0.2152, 0.2825], ["H", "8j", 0.1261, 0.0824, 0.6376], ["H", "8j", 0.1289, 0.3009, 0.4863], ["H", "8j", 0.1895, 0.1285, 0.9572], ["P", "4i", 0.3143, 0, 0.3849], ["O", "4i", 0.1566, 0, 0.3759], ["O", "4i", 0.3961, 0, 0.7155], ["O", "8j", 0.1005, 0.273, 0.2821], ["O", "8j", 0.0998, 0.115, 0.8089], ["O", "8j", 0.1557, 0.4012, 0.7716]], "relaxed_in": "r²SCAN+rVV10", "starting_structure": "a calculated one from the Materials Project"}, "values": {"r²SCAN_gap_without_the_coupling_eV": 5.9, "r²SCAN_gap_with_the_coupling_eV": 5.9, "valence_top_at": "Γ", "conduction_bottom_at": "Γ", "valence_spin_splitting_meV": 0, "valence_spin_splitting_coefficient_α_eV_Å": 0, "conduction_spin_splitting_meV": 0, "conduction_spin_splitting_coefficient_α_eV_Å": 0}, "ground_state": {"method": "r²SCAN+rVV10", "program": "dft", "energy_above_hull_meV_per_atom": 0, "magnetic_order": "none"}, "notes_on_the_results": {"notes": ["Without the coupling, neither edge is a threefold level that lies clear of the other bands, so no split-off energy is given."]}, "run_times": {"this_property": ["r²SCAN single point (37 atoms, 36 k-points): 16 s on 4 vCPUs (AMD EPYC).", "r²SCAN single point (37 atoms, 144 k-points): 7 s on 16 vCPUs (AMD EPYC).", "r²SCAN single point with band energies (37 atoms, 36 k-points, bands at 91 k-points): 12 s on 16 vCPUs (AMD EPYC).", "r²SCAN single point with band energies (37 atoms, 36 k-points, bands at 5 k-points): 14 s on 4 vCPUs (AMD EPYC).", "r²SCAN+SOC single point with band energies (37 atoms, 36 k-points, with a search for the band edges over many further k-points): 18 s on 16 vCPUs (AMD EPYC).", "Together these used 12 vCPU-minutes."]}}